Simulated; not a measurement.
{"formula": "TiSnAs", "space_group": "P4/nmm", "property": "Bader charges", "method": {"name": "r²SCAN, with Bader's analysis of the density", "program": "our DFT code", "known_error": "In our tests on over 100 crystals, our DFT code's and VASP's mean charges of an element differed by 0.01 e in the median, and by about 0.3 e at most, in perchlorates, where our DFT code's match a calculation with all the electrons."}, "notes": ["A Bader charge is not an oxidation state: in a salt it's usually smaller, and in an alloy it also counts how the atoms share the space.", "Our own script averages the atoms' charges, and gives any maximum of the density on a bond between two like atoms of a non-metal or metalloid to those atoms.", "Electrons between the atoms, as in an electride, count as an atom's unless the density has a maximum there.", "The values leave out spin–orbit coupling.", "The remaining notes are on the crystal's structure and ground state.", "r²SCAN puts grey tin, the reference for Sn, about 0.1 eV per atom too far below white tin, the metal (against the real difference in Mehl et al., arXiv:2010.07168). So a metal's formation energy can be about 0.1 eV too high for each Sn atom, as our fit to measured intermetallics also finds, with a wide scatter. That changes its energy above the hull only where elemental Sn is a competing phase."], "values": {"mean_charges_e": {"Ti": 1.42, "Sn": -0.03, "As": -1.38}, "mean_basin_volumes_Å3": {"Ti": 10.7, "Sn": 26.8, "As": 25.4}}, "structure": {"origin_choice": 2, "cell": {"a": 3.591, "c": 9.751}, "sites": [["Ti", "2c", 0.25, 0.25, 0.1141], ["Sn", "2c", 0.25, 0.25, 0.4112], ["As", "2c", 0.25, 0.25, 0.8471]], "relaxed_in": "r²SCAN", "starting_structure": "a calculated one from the Alexandria database"}, "ground_state": {"method": "r²SCAN", "program": "our DFT code", "energy_above_hull_meV_per_atom": 142, "magnetic_order": "none"}, "run_times": {"this_property": ["Our DFT code, r²SCAN single point with Bader charges (6 atoms, 726 k-points): 13 s on 4 vCPUs (AMD EPYC)."]}}